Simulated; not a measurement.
{"formula": "Ce2AlGe6", "space_group": "C2/m", "property": "magnetic moments under pressure", "method": {"name": "r²SCAN, from cells of slightly less and more volume with the shape and atoms relaxed, at 0 K", "program": "dft", "known_error": "In our tests of r²SCAN on three strongly magnetic metals, the net moment's fall with pressure was within 12% of the measured one in two of them, but three times too small in YFe₂, and in 29 crystals whose d ln m/d ln V was 1 or more, another meta-GGA found no magnetic order in half, and typically differed by a factor of two in the rest."}, "notes": ["The remaining notes are on the crystal's structure and ground state.", "r²SCAN leaves the 4f electron of trivalent Ce at the Fermi level, which can make an insulator a metal. A partly filled 4f shell has several states in r²SCAN, and a calculation can end in one that is up to 0.1 eV per atom above the lowest.", "r²SCAN can give a metal moments that are too large, or that the real one lacks, and can choose the wrong order."], "caution": "The crystal's structure or ground state is in some doubt; see the notes after the results.", "values": {"log_moment_slope_with_log_volume": 0.65, "hydrostatic_bulk_modulus_GPa": 73.7}, "structure": {"cell": {"a": 8.365, "b": 8.759, "c": 10.72, "beta": 101.49}, "sites": [["Ce", "8j", 0.0858, 0.2483, 0.3362], ["Al", "4i", 0.1993, 0, 0.8029], ["Ge", "4i", 0.0697, 0, 0.1134], ["Ge", "4i", 0.1462, 0, 0.5624], ["Ge", "4i", 0.3622, 0, 0.4192], ["Ge", "4i", 0.4893, 0, 0.114], ["Ge", "8j", 0.22, 0.2874, 0.8861]], "relaxed_in": "r²SCAN", "starting_structure": "a calculated one from the Materials Project"}, "ground_state": {"method": "r²SCAN", "program": "dft", "energy_above_hull_meV_per_atom": 0, "magnetic_order": "antiferromagnetic", "kind_of_order_is_decided_in_this_method": false}, "notes_on_the_results": {"notes": ["With 2% less and more volume (steps of 0.02 in ln V), and the shape and atoms relaxed, in the same magnetic order, the pressure changes by +1.54 and −1.41 GPa, which is a bulk modulus of 73.7 GPa. Each 1% of volume changes a by 0.30%, b by 0.36% and c by 0.34%, and the angles too.", "The integral of the spin density's size, which is 0.25 μB per atom, changes by −1.37% when squeezed and by +1.23% when stretched, so d ln m/d ln V is 0.65.", "The remaining notes are on the crystal's structure and ground state.", "The magnetic order is undecided, since the lowest states are too close to rank with confidence."]}, "run_times": {"this_property": ["r²SCAN relaxation in a fixed cell, 7 runs (36 atoms, 120 k-points, spin-polarised): from 24 min (2 steps) to 49 min (4 steps) on 16 vCPUs, summing to 4.0 h."]}}